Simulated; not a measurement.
{"formula": "Na2Mn2S3", "space_group": "C2/c", "property": "magnetic ordering temperature, exchange couplings and magnons", "method": {"name": "r²SCAN linear response, with a classical Monte Carlo", "program": "The DFT code and UppASD 6.0.2", "known_error": "On insulators it came within a fifth of the measured ordering temperature for 10 of 16 in our first test, but within a quarter for only 3 of 11 in a second, where it gave 0.5 to 5 times the measured one."}, "notes": ["These values belong to the calculated collinear order, which may well not be the real one, and another order would have others.", "The spins are turned slightly, with all the electrons free to relax, and the energy is mapped on E = −Σ J e·e over pairs of unit vectors, so a positive J favours parallel spins.", "The response is on a k-mesh of 20 points, with 572 empty bands and a smearing of 0.05 eV.", "The model leaves out anisotropy, which can hold a collinear order against a small gain.", "The Curie–Weiss temperature is much rougher than an ordering temperature, and can have the wrong sign where couplings compete.", "The spins' sizes are as the DFT code shares out the whole cell's spin among its atoms, which gives them much of what they induce around them.", "A coupling's neighbours are the number of such pairs that an atom of its first site has, on average.", "With the same couplings, quantum spins S would have mean-field and Curie–Weiss temperatures (S + 1)/S times as large as these classical ones.", "For Cr, Mn, Fe and Ni, r²SCAN's couplings are about 1.1 to 1.7 times too strong (judging by Alaei et al., arXiv:2504.15764). Classical spins order too low, which partly hides that in the temperature.", "An element's sites are numbered as they come in the structure.", "The remaining notes are on the crystal's structure and ground state.", "A non-collinear magnetic order, of which none was calculated, may be lower.", "r²SCAN can choose the wrong magnetic order, or give one to a crystal that really has none."], "caution": "Some of these results are doubtful; see the notes after them.", "structure": {"cell": {"a": 14.79, "b": 13.172, "c": 6.804, "beta": 116.92}, "sites": [["Na", "4e", 0, 0.07, 0.25], ["Na", "4e", 0, 0.7824, 0.25], ["Na", "8f", 0.1002, 0.4144, 0.6293], ["Mn", "8f", 0.1878, 0.2386, 0.2627], ["Mn", "8f", 0.2121, 0.0758, 0.7937], ["S", "8f", 0.1129, 0.3841, 0.0494], ["S", "8f", 0.136, 0.2179, 0.5513], ["S", "8f", 0.1496, 0.0757, 0.0707]], "relaxed_in": "r²SCAN", "starting_structure": "a calculated one from the Materials Project"}, "values": {"neel_temperature_K": null, "mean_field_temperature_K": null, "curie_weiss_temperature_K": -1070, "model_keeps_the_order": false, "magnon_bandwidth_meV": null, "mean_spins_as_shares_of_the_whole_spin_μB": {"Mn1": 4.53, "Mn2": 4.61}, "chief_couplings": [{"pair": "Mn1–Mn1", "distance_Å": 2.92, "neighbours": 1, "spins": "opposed", "J_meV": -109.4}, {"pair": "Mn1–Mn2", "distance_Å": 2.97, "neighbours": 1, "spins": "opposed", "J_meV": -118.2}, {"pair": "Mn1–Mn2", "distance_Å": 3.99, "neighbours": 1, "spins": "parallel", "J_meV": -22.7}, {"pair": "Mn1–Mn2", "distance_Å": 4.08, "neighbours": 1, "spins": "parallel", "J_meV": -27.1}, {"pair": "Mn1–Mn2", "distance_Å": 4.15, "neighbours": 1, "spins": "opposed", "J_meV": -24.8}, {"pair": "Mn1–Mn2", "distance_Å": 7.54, "neighbours": 1, "spins": "parallel", "J_meV": -0.43}, {"pair": "Mn1–Mn2", "distance_Å": 7.54, "neighbours": 1, "spins": "parallel", "J_meV": -0.11}, {"pair": "Mn2–Mn2", "distance_Å": 3.94, "neighbours": 2, "spins": "opposed", "J_meV": -25.4}]}, "ground_state": {"method": "r²SCAN", "program": "dft", "energy_above_hull_meV_per_atom": 0, "magnetic_order": "antiferromagnetic"}, "notes_on_the_results": {"notes": ["In this calculation it is an insulator.", "All of one atom's couplings add up to: Mn1 +204, Mn2 +146 meV. In such a sum each counts as positive where it favours this order. The model fades them out between 7 and 14 Å, and each sum is of the faded ones, though the chief couplings are given whole. In the model, parallel spins lie 227 meV per spin above this order, with the structure held.", "Cooled in UppASD, the model ends in a spiral or canted state, 3.4 meV per spin below this order. That gain is 3.7% of the cooled state's energy. In that state the Mn2–Mn2 pairs at 3.94 Å that are opposed in this order have a mean cosine of −0.50, and the Mn1–Mn2 pairs at 3.99 Å that are parallel in this order have a mean cosine of −0.42.", "In a classical Monte Carlo (UppASD) the cooled state orders at 99 K, against 733 K in mean field. Since that state isn't the collinear order that was calculated, neither of its temperatures is given as a value. Couplings from small turns may not hold so far from the calculated order, so they suggest only that turning some spins would lower it. In one direction its order has next to no stiffness, since its layers or chains are hardly coupled or since couplings cancel, and a lone layer or chain of such spins never quite orders. So the Monte Carlo's figure is only an estimate: the temperature at which the order spreads across the finite sample that was simulated, or across one of its layers. Whether and where the real crystal orders would depend on its anisotropy and on quantum fluctuations, which are left out.", "The remaining notes are on the crystal's structure and ground state.", "Without a U, the gap in r²SCAN of a compound with moments on an open d shell can be several times too narrow."]}, "run_times": {"this_property": ["r²SCAN single point (56 atoms, 12 k-points, spin-polarised, light settings): 17 s on 16 vCPUs (AMD EPYC).", "r²SCAN single point with exchange couplings (56 atoms, 20 k-points, spin-polarised): 26 min on 32 vCPUs (AMD EPYC).", "UppASD, classical Heisenberg Monte Carlo temperature scan with the model's ground state (16 spins and 1,256 couplings per cell, supercells of some thousands of spins): 64 s on 16 vCPUs (Intel Xeon).", "Together these used 14 vCPU-hours."]}}